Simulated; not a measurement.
{"series": "β-Hydride elimination from X in Zr(OMe)3X, in the gas", "what_changes": "the ligand X", "about": "These values are gathered from the members' own records, and the series may have further members that aren't given here. A pair of members is compared in the methods that have both. The methods disagree on it if two put it in opposite orders, each by more than any stated margin, and it's otherwise too close to tell if one is within that margin. Signs are counted likewise. A percentage is null where the mean size is within the margin. Agreement between methods doesn't show that they're right.", "quantities": [{"quantity": "the reaction's enthalpy at 298 K, in kJ/mol", "methods_and_checks": ["Single points, in Gaussian bases, on PBE0-D3(BJ) structures, with shared vibrational and spin–orbit terms. CCSD(T) is in a triple-zeta basis, with MP2's correction to quadruple zeta. A member may never have been made. The check that follows covers only the members that are marked as within it. On 16 measured enthalpies of reductive elimination (of H2, CH4, SiH4 or a halogen, mostly from groups 13 and 14), ωB97M-V is off by a mean of 11 kJ/mol (3.7%), and passes the marks that were set beforehand."], "members": [{"member": "ZrEt(OMe)3 (X = Et)", "ωB97M-V": 113.7, "PBE0-D3(BJ)": 130.4, "r²SCAN-D4": 124.8, "ωB97M(2)": 116.0, "CCSD(T)": 113.5}, {"member": "Zr(nPr)(OMe)3 (X = nPr, propyl)", "ωB97M-V": 103.2, "PBE0-D3(BJ)": 117.3, "r²SCAN-D4": 111.4, "ωB97M(2)": 106.4, "CCSD(T)": 105.5}, {"member": "Zr(iPr)(OMe)3 (X = iPr, isopropyl)", "ωB97M-V": 97.2, "PBE0-D3(BJ)": 112.4, "r²SCAN-D4": 107.0, "ωB97M(2)": 100.3, "CCSD(T)": 99.9}, {"member": "Zr(iBu)(OMe)3 (X = iBu, isobutyl)", "ωB97M-V": 98.1, "PBE0-D3(BJ)": 108.7, "r²SCAN-D4": 102.3, "ωB97M(2)": 100.8, "CCSD(T)": 101.4}, {"member": "Zr(tBu)(OMe)3 (X = tBu, tert-butyl)", "ωB97M-V": 89.3, "PBE0-D3(BJ)": 102.7, "r²SCAN-D4": 97.8, "ωB97M(2)": 93.1, "CCSD(T)": 94.3}, {"member": "Zr(vinyl)(OMe)3 (X = vinyl, vinyl)", "ωB97M-V": 174.0, "PBE0-D3(BJ)": 195.8, "r²SCAN-D4": 189.2, "ωB97M(2)": 171.8, "CCSD(T)": 171.8}, {"member": "Zr(NHMe)(OMe)3 (X = NHMe, methylamido)", "ωB97M-V": 193.2, "PBE0-D3(BJ)": 208.3, "r²SCAN-D4": 204.9, "ωB97M(2)": 195.7, "CCSD(T)": 192.7}, {"member": "Zr(NMe2)(OMe)3 (X = NMe2, dimethylamido)", "ωB97M-V": 182.5, "PBE0-D3(BJ)": 196.8, "r²SCAN-D4": 192.8, "ωB97M(2)": 186.3, "CCSD(T)": 184.6}, {"member": "Zr(NEtMe)(OMe)3 (X = NEtMe, ethylmethylamido)", "ωB97M-V": 167.2, "PBE0-D3(BJ)": 178.0, "r²SCAN-D4": 173.4, "ωB97M(2)": 171.1, "CCSD(T)": 172.1}, {"member": "Zr(NEt2)(OMe)3 (X = NEt2, diethylamido)", "ωB97M-V": 166.0, "PBE0-D3(BJ)": 176.5, "r²SCAN-D4": 172.1, "ωB97M(2)": 169.7, "CCSD(T)": 171.4}, {"member": "Zr(NiPr2)(OMe)3 (X = NiPr2, diisopropylamido)", "ωB97M-V": 163.2, "PBE0-D3(BJ)": 171.7, "r²SCAN-D4": 165.6, "ωB97M(2)": 167.5, "CCSD(T)": 170.5}, {"member": "Zr(OMe)4 (X = OMe, methoxo)", "ωB97M-V": 249.1, "PBE0-D3(BJ)": 259.3, "r²SCAN-D4": 259.0, "ωB97M(2)": 250.2, "CCSD(T)": 249.3}, {"member": "Zr(OMe)3(OEt) (X = OEt, ethoxo)", "ωB97M-V": 225.4, "PBE0-D3(BJ)": 233.0, "r²SCAN-D4": 231.0, "ωB97M(2)": 228.2, "CCSD(T)": 230.1}, {"member": "Zr(OMe)3(OiPr) (X = OiPr, isopropoxo)", "ωB97M-V": 212.9, "PBE0-D3(BJ)": 218.5, "r²SCAN-D4": 216.2, "ωB97M(2)": 217.1, "CCSD(T)": 220.5}], "agreement": {"margin": 4.0, "all methods": {"on_each_member's_sign": {"agree": 14, "disagree": 0}, "on_each_pair's_order": {"agree": 83, "disagree": 0, "too_close_to_tell": 8}}, "PBE0-D3(BJ) against ωB97M-V": {"on_each_member's_sign": {"agree": 14, "disagree": 0}, "on_each_pair's_order": {"agree": 86, "disagree": 0, "too_close_to_tell": 5}, "mean_difference": 12.5, "mean_absolute_difference_as_percent_of_the_mean_size": 7.8, "mean_absolute_difference_in_changes_between_members_as_percent_of_their_mean_size": 7.9}, "r²SCAN-D4 against ωB97M-V": {"on_each_member's_sign": {"agree": 14, "disagree": 0}, "on_each_pair's_order": {"agree": 86, "disagree": 0, "too_close_to_tell": 5}, "mean_difference": 8.04, "mean_absolute_difference_as_percent_of_the_mean_size": 5.0, "mean_absolute_difference_in_changes_between_members_as_percent_of_their_mean_size": 6.9}, "ωB97M(2) against ωB97M-V": {"on_each_member's_sign": {"agree": 14, "disagree": 0}, "on_each_pair's_order": {"agree": 85, "disagree": 0, "too_close_to_tell": 6}, "mean_difference": 2.8, "mean_absolute_difference_as_percent_of_the_mean_size": 2.0, "mean_absolute_difference_in_changes_between_members_as_percent_of_their_mean_size": 2.7}, "CCSD(T) against ωB97M-V": {"on_each_member's_sign": {"agree": 14, "disagree": 0}, "on_each_pair's_order": {"agree": 84, "disagree": 0, "too_close_to_tell": 7}, "mean_difference": 3.04, "mean_absolute_difference_as_percent_of_the_mean_size": 2.2, "mean_absolute_difference_in_changes_between_members_as_percent_of_their_mean_size": 5.8}}}, {"quantity": "the saddle point's enthalpy over the separate reactants at 298 K, in kJ/mol", "methods_and_checks": ["Single points, in Gaussian bases, on PBE0-D3(BJ) structures, with shared vibrational and spin–orbit terms. CCSD(T) is in a triple-zeta basis, with MP2's correction to quadruple zeta. A member may never have been made. The check that follows covers only the members that are marked as within it. A check on 9 measured activation energies (of β-hydride elimination from alkyls of B, Al and Ga, and of the decay of SiH4, Si2H6 and GeH4) missed its marks, as only 5 gave a saddle in PBE0. With ωB97M-V added for such saddles, 9 of the same cases give one, and ωB97M-V is off by a mean of 10 kJ/mol (6.3%), and most on Si2H6, whose saddle lies under its products. Its changes between like molecules are 83% off, and too few are clear for a verdict."], "members": [{"member": "ZrEt(OMe)3 (X = Et)", "ωB97M-V": 135.8, "PBE0-D3(BJ)": 137.4, "r²SCAN-D4": 127.1, "ωB97M(2)": 139.0, "CCSD(T)": 138.2}, {"member": "Zr(nPr)(OMe)3 (X = nPr, propyl)", "ωB97M-V": 125.7, "PBE0-D3(BJ)": 126.4, "r²SCAN-D4": 116.3, "ωB97M(2)": 129.2, "CCSD(T)": 129.2}, {"member": "Zr(iPr)(OMe)3 (X = iPr, isopropyl)", "ωB97M-V": 132.6, "PBE0-D3(BJ)": 132.6, "r²SCAN-D4": 122.7, "ωB97M(2)": 136.3, "CCSD(T)": 135.5}, {"member": "Zr(tBu)(OMe)3 (X = tBu, tert-butyl)", "ωB97M-V": 137.0, "PBE0-D3(BJ)": 135.5, "r²SCAN-D4": 125.8, "ωB97M(2)": 141.2, "CCSD(T)": 140.7}, {"member": "Zr(vinyl)(OMe)3 (X = vinyl, vinyl)", "ωB97M-V": 189.8, "PBE0-D3(BJ)": 198.6, "r²SCAN-D4": 188.6, "ωB97M(2)": 190.8, "CCSD(T)": 192.0}, {"member": "Zr(NHMe)(OMe)3 (X = NHMe, methylamido)", "note": "In enthalpy the saddle lies below the separate products, so parting those takes more than this barrier.", "ωB97M-V": 169.0, "PBE0-D3(BJ)": 179.6, "r²SCAN-D4": 168.4, "ωB97M(2)": 172.0, "CCSD(T)": 170.2}, {"member": "Zr(NMe2)(OMe)3 (X = NMe2, dimethylamido)", "note": "In enthalpy the saddle lies below the separate products, so parting those takes more than this barrier.", "ωB97M-V": 167.9, "PBE0-D3(BJ)": 174.8, "r²SCAN-D4": 162.5, "ωB97M(2)": 171.5, "CCSD(T)": 169.6}, {"member": "Zr(NEtMe)(OMe)3 (X = NEtMe, ethylmethylamido)", "note": "In enthalpy the saddle lies below the separate products, so parting those takes more than this barrier.", "ωB97M-V": 155.6, "PBE0-D3(BJ)": 163.7, "r²SCAN-D4": 151.2, "ωB97M(2)": 159.9, "CCSD(T)": 159.7}, {"member": "Zr(NEt2)(OMe)3 (X = NEt2, diethylamido)", "note": "In enthalpy the saddle lies below the separate products, so parting those takes more than this barrier.", "ωB97M-V": 151.0, "PBE0-D3(BJ)": 158.3, "r²SCAN-D4": 146.3, "ωB97M(2)": 155.3, "CCSD(T)": 155.4}, {"member": "Zr(NiPr2)(OMe)3 (X = NiPr2, diisopropylamido)", "note": "In enthalpy the saddle lies below the separate products, so parting those takes more than this barrier.", "ωB97M-V": 149.1, "PBE0-D3(BJ)": 155.5, "r²SCAN-D4": 142.5, "ωB97M(2)": 153.7, "CCSD(T)": 154.8}, {"member": "Zr(OMe)4 (X = OMe, methoxo)", "note": "In enthalpy the saddle lies below the separate products, so parting those takes more than this barrier.", "ωB97M-V": 228.1, "PBE0-D3(BJ)": 240.2, "r²SCAN-D4": 232.8, "ωB97M(2)": 230.6, "CCSD(T)": 229.9}, {"member": "Zr(OMe)3(OEt) (X = OEt, ethoxo)", "note": "PBE0-D3(BJ) gave no saddle here that could be followed down to both sides, so for this barrier the structures and vibrations of the saddle and the reactants are ωB97M-V's. In enthalpy the saddle lies below the separate products, so parting those takes more than this barrier.", "ωB97M-V": 197.8, "PBE0-D3(BJ)": 204.8, "r²SCAN-D4": 194.2, "ωB97M(2)": 202.6, "CCSD(T)": 204.7}, {"member": "Zr(OMe)3(OiPr) (X = OiPr, isopropoxo)", "note": "PBE0-D3(BJ) gave no saddle here that could be followed down to both sides, so for this barrier the structures and vibrations of the saddle and the reactants are ωB97M-V's. In enthalpy the saddle lies below the separate products, so parting those takes more than this barrier.", "ωB97M-V": 178.3, "PBE0-D3(BJ)": 182.9, "r²SCAN-D4": 171.3, "ωB97M(2)": 184.6, "CCSD(T)": 187.7}], "agreement": {"margin": 4.0, "all methods": {"on_each_member's_sign": {"agree": 13, "disagree": 0}, "on_each_pair's_order": {"agree": 72, "disagree": 0, "too_close_to_tell": 6}}, "PBE0-D3(BJ) against ωB97M-V": {"on_each_member's_sign": {"agree": 13, "disagree": 0}, "on_each_pair's_order": {"agree": 72, "disagree": 0, "too_close_to_tell": 6}, "mean_difference": 5.58, "mean_absolute_difference_as_percent_of_the_mean_size": 3.6, "mean_absolute_difference_in_changes_between_members_as_percent_of_their_mean_size": 14.4}, "r²SCAN-D4 against ωB97M-V": {"on_each_member's_sign": {"agree": 13, "disagree": 0}, "on_each_pair's_order": {"agree": 72, "disagree": 0, "too_close_to_tell": 6}, "mean_difference": -5.23, "mean_absolute_difference_as_percent_of_the_mean_size": 3.7, "mean_absolute_difference_in_changes_between_members_as_percent_of_their_mean_size": 14.7}, "ωB97M(2) against ωB97M-V": {"on_each_member's_sign": {"agree": 13, "disagree": 0}, "on_each_pair's_order": {"agree": 74, "disagree": 0, "too_close_to_tell": 4}, "mean_difference": 3.77, "mean_absolute_difference_as_percent_of_the_mean_size": 2.3, "mean_absolute_difference_in_changes_between_members_as_percent_of_their_mean_size": 4.1}, "CCSD(T) against ωB97M-V": {"on_each_member's_sign": {"agree": 13, "disagree": 0}, "on_each_pair's_order": {"agree": 74, "disagree": 0, "too_close_to_tell": 4}, "mean_difference": 3.84, "mean_absolute_difference_as_percent_of_the_mean_size": 2.4, "mean_absolute_difference_in_changes_between_members_as_percent_of_their_mean_size": 7.6}}}]}